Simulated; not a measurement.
{"step": "AlI3* → AlI2* + I*", "covered_by": "Me-amd*, 5 in the cell, or 3.0 a nm²", "abbreviations": {"Me-amd": "N,N'-dimethylacetamidinate, C4H9N2"}, "face": "NiAl(110)", "about": "Part of a network of reactions for the thermal atomic layer deposition of NiAl on itself. The slab was cut from the crystal at rev-vdW-DF2's lattice (a = 2.881 Å), and is 6.2 Å thick, with its lowest 50% of atoms held and Al and Ni outermost. In rev-vdW-DF2 it had the lowest surface energy of 8 endings of 5 low-index faces that aren't polar, each in its smallest cell, at chemical potentials midway between those of the film's equilibria with its two neighbouring solids. In rev-vdW-DF2's tests of this slab with Cl, CO and an adatom, a finer k-mesh than the energies' moved an energy of adsorption by up to 0.02 eV (1.2%), a wider cell (where the site was the same) by 0.01 eV (1.1%), and more held layers by 0.04 eV (2.9%), where the percentages are of those energies' mean size.", "method": "Plane-wave PAW DFT in our DFT code. rev-vdW-DF2 made the structures and vibrations, from starts that learned potentials proposed, and r²SCAN+rVV10, optB88-vdW and RPBE are single points on those structures. optB88-vdW is close kin to rev-vdW-DF2, so their agreement shows little. RPBE has no dispersion, so it binds large fragments too weakly, to the slab and to each other. A star marks what is adsorbed. Energies are electronic, with no zero-point energy unless they say so. PET-MAD ran with D3 dispersion. The slab is Al56Ni56, with its lowest 56 atoms held, in a cell of 1.64 nm² by 25 Å, with a dipole correction. Its k-mesh is 2×2 shifted for structures and 3×3 for energies, which are extrapolated from a Gaussian smearing of 0.2 eV. Each energy had a search for lower electronic states. rev-vdW-DF2's also tested for a magnet, and the other methods have spin only where it found one. In a bond or a structure the slab's atoms are marked (s) and the layer's (l), and z is from the slab's highest atom under the layer alone. Atoms count as bonded within 1.22 times the sum of their covalent radii plus 0.1 Å, and hollows of different stacking aren't told apart. Wavenumbers are with the slab held still, so by the reduced mass the stretch of a bond to one of its atoms is too low, by up to about half where that atom is much the lighter. The layer is held still too, so the stretch of a heavy atom's bond to one of its light atoms can be several times too low. The layer's copies are spectators, and whatever the equation names is added to them. Every structure has that same count, which stay whole on the slab but are arranged anew, and its energy is taken against the layer alone, as its own search arranged it, which needn't be the lowest way. What is added can squeeze the spectators into the rest of a small cell, which can cost more than on a wide face at this coverage. Only a metal atom that is added, bare or in a complex, may bond to spectators, and not if one of its ligands is their like. Any other bond to one counts as another species, and so as another step. Whether such a layer would form, or last at a process's temperature, isn't tested here. Each reactant and product is at its lowest found, in a cell of its own with the whole layer. But AlI3* was sought by landing the free molecule, so a lower form may lie behind a barrier. A path may pass through such a form, and the values still count from the given one.", "the_layer_alone_in_rev-vdW-DF2": {"copies_by_their_bonds": {"N to 1 Al (×2)": 3, "N to 1 Al; N to 1 Ni": 2}}, "search": "The learned potential PET-MAD began 18 scans and 40 guesses with the bonds half made, tried tops in 64 further arrangements of the spectators, and refined the lowest. DFT tried 2 of its lowest paths, and a lower one may exist. Moves between sites, of the spectators too, are taken to be faster than the step.", "known_errors": ["Against 15 barriers of small molecules on Ru, Rh, Ir and NiAl, derived from measurements (three are those of functionals that match molecular beams, one of them RPBE), the mean absolute error was 0.41 eV (46% of the mean size) in rev-vdW-DF2, 0.50 (55%) in r²SCAN+rVV10, 0.35 (39%) in optB88-vdW and 0.16 (18%) in RPBE. On average rev-vdW-DF2 put the 7 from the gas 0.56 eV (77%) too low, the 5 splittings on the surface 0.29 eV (31%) too low and the 3 recombinations 0.28 eV (22%) too high. In rev-vdW-DF2, 29 differences between them of over 0.2 eV (0.87 on average) were 58% off, and 86% had the right sign. So rev-vdW-DF2 missed our pass mark (0.2 eV and 25%, with differences under 50% off and 85% right in sign). RPBE met it. Trends between faces are barely tested. No measured case had a halogen, a precursor or a large ligand, or was on Mo or a silicide.", "In all 26 whole reactions that were checked against tabulated enthalpies (of metal halides, carbonyls and RuO₄), all four methods put the way from the gaseous precursor to the film too far uphill, by a mean 1.6 to 1.9 eV a molecule (47% to 57% of the mean size). Their spread doesn't show this error, and how it's shared among the steps is unknown.", "That check is of clean faces. Among spectators only two values were checked, water's binding among O on Ru and CO's barrier to burning among O on Rh (with 0.44 of a layer, against the measured 0.5), and the mean absolute error was 0.18 eV (20% of the mean size) in rev-vdW-DF2, 0.33 (37%) in r²SCAN+rVV10, 0.18 (21%) in optB88-vdW and 0.27 (30%) in RPBE. These are too few for a pass.", "A lower arrangement may exist. A fragment that is no step's reactant has seldom had such a start.", "Of 161 random states and tops on covered faces, a search twice as long from another seed found one lower by over 0.1 eV for 29 (18%), by 1.12 eV at most, and only a higher one for 25. It found one for 1 of the 2 that had none.", "In 14 random cases with no spin in the narrower cells, VASP's r²SCAN+rVV10 gave the saddles' heights over their two ends within 0.008 eV of this program's on average (1.0% of their mean size), and 0.04 eV at worst."], "outcome": "On the lowest proposed path DFT found no saddle, and its start relaxed straight to the products. The top is no stationary point: DFT relaxed it with its reacting coordinates held where PET-MAD's path was highest, and with springs on any other bond within the adsorbate that was about to part. Its distances from the slab were held too, as a first relaxation slid away from that point or was otherwise unsound.", "top_above_the_reactants_eV": {"covered": {"rev-vdW-DF2": 0.14, "r²SCAN+rVV10": -0.2, "optB88-vdW": 0.4, "RPBE": 2.97, "range": "3.17 eV, 342% of their mean size (0.60 eV without RPBE)"}, "clean": {"r²SCAN+rVV10": -0.22, "optB88-vdW": -0.05, "RPBE": -0.09}}, "top_above_the_free_molecule_eV": {"covered": {"rev-vdW-DF2": -0.41, "r²SCAN+rVV10": -0.8, "optB88-vdW": -0.34, "RPBE": 3.11, "range": "3.91 eV, 336% of their mean size (0.46 eV without RPBE)", "signs": "differ, but only by RPBE's"}, "clean": {"rev-vdW-DF2": -2.16, "r²SCAN+rVV10": -2.44, "optB88-vdW": -2.12, "RPBE": -0.92}}, "rates": {"about": "By transition-state theory, at kT/h over the highest in free energy of the top and the two sides, with no tunnelling, diffusion or count of equivalent paths. Where two fragments meet, a constant is per site, and is to be multiplied by both coverages. The adsorbate's atoms vibrate harmonically on a rigid slab, with imaginary modes and those under 50 cm⁻¹ raised to that, which understates the entropy of what is loosely bound. They leave out the layer's own vibrations and the entropy of its arrangements. The products apart have no energy here, so no rise to them is counted.", "°C": [200, 300, 400], "forward": {"rev-vdW-DF2_zero_point_change_to_the_top_eV": 0.0, "rev-vdW-DF2_prefactor_over_the_top_at_300_°C_per_s": "1.7e+11", "log10_rate_constant_per_s": {"rev-vdW-DF2": [9.7, 10.0, 10.2], "r²SCAN+rVV10": [13.0, 13.0, 12.7], "optB88-vdW": [6.9, 7.7, 8.2], "RPBE": [-20.5, -14.9, -11.0], "range": [33.5, 27.9, 23.7], "range_without_RPBE": [6.1, 5.3, 4.5]}}, "from_the_gas": {"about": "Of an ideal gas that is trapped at every collision, and then either leaves or takes this step, on 15 sites a nm². It assumes a free way to where the path begins, which may be a ready hole in the layer, so the real chance may be orders of magnitude lower.", "collisions_per_site_and_s_at_10_Pa": [4000.0, 3600.0, 3400.0], "log10_chance_per_collision_if_the_way_in_is_free": {"rev-vdW-DF2": [-1.9, -2.4, -2.8], "r²SCAN+rVV10": [0.0, 0.0, -0.2], "optB88-vdW": [-2.6, -3.1, -3.3], "RPBE": [-39.3, -33.3, -29.1], "range": [39.3, 33.3, 28.9], "range_without_RPBE": [2.6, 3.1, 3.1]}}}, "in_rev-vdW-DF2": {"apart": {"AlI3*": "it lies clear of the slab"}, "along_the_path": {"top": {"eV_against_the_top_on_the_structures_mesh": 0.0, "parting_Al1–I3_Å": 3.08, "bonded": "Al to 2 Al and 1 Ni; I to 1 Ni; I to 2 Al and 1 Ni; Al to a spectator's N"}, "after": {"eV_against_the_top_on_the_structures_mesh": -0.23, "parting_Al1–I3_Å": 3.6, "bonded": "Al to 1 Al and 1 Ni; I to 2 Al and 1 Ni; Al to a spectator's N"}}, "at_the_top": {"bonds_to_the_slab_Å": {"Al1–Ni(s)": [2.27], "Al1–Al(s)": [2.92, 3.06], "I2–Ni(s)": [2.81], "I3–Ni(s)": [2.66], "I3–Al(s)": [2.93, 3.02]}, "own_bonds_Å": {"Al1–I2": 2.69, "Al1–I3": 3.08, "Al1–I4": 2.68}, "bader_charge_e": -0.01, "bader_charges_e": {"Al1": 1.77, "I2": -0.58, "I3": -0.5, "I4": -0.7}, "work_function_eV": {"the_layer_alone": 2.57, "with_it": 3.13}, "wavenumbers_cm-1": "45 55 57 65 73 84 94 105 111 131 241 344", "to_the_nearest_spectators_Å": ["Al1–N(l) 2.32", "I3–H(l) 2.92", "I4–H(l) 2.99"], "structure_Å": "Al1 0.00 0.00 1.70; I2 2.48 0.83 2.33; I3 1.04 -2.89 1.97; I4 -0.84 -0.63 4.16; Al(s) -0.61 2.16 -0.18; Al(s) 1.86 -1.23 -0.41; Ni(s) -0.53 -0.33 -0.49; Ni(s) 1.88 1.24 -0.39; Al(s) -0.61 -2.83 -0.45; Ni(s) 1.70 -3.69 -0.47; N(l) -0.71 2.21 1.87; H(l) -1.61 -3.60 2.97; H(l) -3.29 -0.47 2.46"}}, "notes": ["AlI3* is bound differently on the clean face (Al to 2 Al and 1 Ni; I to 1 Al (×2); I to 1 Ni), so the two faces' values are of unlike states.", "Some of the clean face's values are from a cell of another width.", "On the clean face, the Al–I distance is already 3.45 Å in the minimum before the saddle, which is past what counts as a bond. ", "Where a top lies below the reactants or the products, the barrier is only the rise to the higher of those.", "In RPBE the reactant lies above the free molecule at this structure, so barriers and rates from that state mean little there."], "doubts": ["The barrier to getting through the layer from the gas has no estimate here, and may be what limits this step.", "Some of these results are doubtful; see the notes after them."], "notes_on_the_results": {"doubts": ["AlI3* has a pose 0.14 eV lower in rev-vdW-DF2 that counts as broken, though its Al–I distance is only 3.56 Å, so its energy depends on where a bond is taken to end.", "In rev-vdW-DF2 1 of 5 starts of AlI3* didn't stay as they were. The lowest of those became AlI2* + I*, 0.14 eV below the given state, which may be short-lived.", "On PET-MAD 7 of 56 starts of AlI3* broke up, so it may split where it reaches the slab, as most of those starts put it in a ready hole in the layer. Its state is only the lowest that stayed whole.", "On PET-MAD 35 of 112 starts of AlI3* on the clean face broke up, so it may split as it lands. Its state is only the lowest that stayed whole."]}, "run_times": ["a search for a fragment's layers with the learned potential PET-MAD (232 atoms): 5,653 s on 16 vCPUs (AMD EPYC).", "anneals by molecular dynamics, and relaxations with a learned potential, and not DFT (187 atoms): 115 s on one shared H100.", "relaxations with a learned potential, and not DFT (187 atoms): 2 s on one shared H100.", "rev-vdW-DF2 relaxation of a slab in our DFT code, 4 runs (187 atoms): 603 to 899 s each on 16 vCPUs (AMD EPYC).", "rev-vdW-DF2 single point on a slab in our DFT code, with a search for lower electronic states, 3 runs (187 to 191 atoms): 85 to 972 s each on 16 vCPUs (AMD EPYC, Intel Xeon).", "a search for a fragment's poses with the learned potential PET-MAD (116 atoms): 779 s on 16 vCPUs (AMD EPYC).", "a search for a step's saddles with the learned potential PET-MAD, 2 runs (116 to 191 atoms): 865 to 3,201 s each on 16 vCPUs (AMD EPYC).", "a search for a fragment's poses among spectators with the learned potential PET-MAD (191 atoms): 2,832 s on 16 vCPUs (AMD EPYC).", "rev-vdW-DF2 search for a saddle and its ends in our DFT code, with the learned potential PET-MAD choosing the steps, 2 runs (191 atoms): 1,989 to 2,520 s each on 16 vCPUs (AMD EPYC, Intel Xeon).", "r²SCAN+rVV10 single point on a slab in our DFT code, with a search for lower electronic states, 2 runs (187 to 191 atoms): 417 to 578 s each on 16 vCPUs (AMD EPYC, Intel Xeon).", "optB88-vdW single point on a slab in our DFT code, with a search for lower electronic states, 2 runs (187 to 191 atoms): 108 to 178 s each on 16 vCPUs (AMD EPYC, Intel Xeon).", "RPBE single point on a slab in our DFT code, with a search for lower electronic states, 2 runs (187 to 191 atoms): 101 to 182 s each on 16 vCPUs (AMD EPYC, Intel Xeon).", "rev-vdW-DF2 relaxation of a held top in our DFT code, with the learned potential PET-MAD choosing the steps (191 atoms): 454 s on 16 vCPUs (Intel Xeon).", "rev-vdW-DF2 force constants of an adsorbate by finite differences in our DFT code (191 atoms): 1,181 s on 16 vCPUs (Intel Xeon)."]}